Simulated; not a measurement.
{"material": "amorphous SiO₂/largely crystalline HfO₂ with an oxide layer of Nb, at 3.6×10¹⁴ cations/cm²", "family": "thinner and thicker dipole layers between amorphous silica and largely crystalline hafnia", "design": {"dopant": "Nb", "codopant": null, "share": 50, "cations": 4}, "added_cations_1e14_per_cm2": {"Nb": 3.63}, "method": "Learned potentials made this structure. NEP89 quenched the two films, and PET-MAD relaxed them, and then, with every mass set to 25 u, melted the middle of the stack at 5000 K, held it at 3200 K for 4.5 ps, cooled it to 1400 K in 9 ps and then to 100 K, and relaxed it. r²SCAN at 500 eV (PAW, Γ point, dipole correction) then relaxed it for up to 12 steps, towards 0.12 eV/Å. Atoms tagged 0 stayed where the potentials put them, and those tagged 2 moved as one body. The undoped stacks' and crystalline oxides' values were calculated beforehand in the DFT code, with the same PAW files. A threshold shift is the vacuum step of a blank, which is the same stack with a layer of HfO₂, less this stack's. The blank's layer has as many cations as this one. What HSE06 adds to the blank is taken from a blank with eight. No cell was tested for whether bonds still join the silica to the hafnia.", "check_against_measurements": "At this dose the method failed its check. With La, Al and Y, mean shifts from the blank were 0.165 V off, where predicting no shift gives 0.166, though the three came out in the measured order. From the stack with no layer, which wasn't the check's zero, they were 0.05 V off. The measured values were interpolated or scaled from other doses, and the other elements and quantities are unchecked at this one. No measured shift was compared for Nb.", "limits": "There is no silicon channel, gate metal or fixed charge, and the layer was put at the interface by hand. The potentials have no explicit long-range electrostatics. PET-MAD's energies favour large dipoles more than r²SCAN's do, so it probably exaggerates differences between layers. The slab's free faces can set its gap. The melt's height is fixed by an assumed volume for each oxide, which the added thickness mostly repeats.", "note": "This is one small glass. Its step scatters from glass to glass by 0.6 to 1.2 V, depending on the layer, so only the mean of many is a prediction. A state's shares are as the DFT code divides it among the atoms, and another division would give other shares.", "zero_of_the_shifts": "The blank only adds HfO₂ to HfO₂, which should shift nothing, yet its vacuum step lies 0.21 ± 0.05 V from that of the stack with no layer, for an unknown cause. So the zero of these shifts is unsure by about that much, and those from the blank were mostly more negative than the measured ones.", "threshold_shift_of_all_cells_V": {"mean": -0.245, "standard_error": 0.067, "cells": 128, "mean_from_the_stack_with_no_layer": -0.032}, "r2SCAN": {"vacuum_step_hafnia_less_silica_eV": 0.992, "slab_gap_eV": 3.048, "highest_filled_state_shares": {"Si": 0.0, "O": 0.96, "Hf": 0.04, "Nb": 0.0}, "lowest_empty_state_shares": {"Si": 0.23, "O": 0.55, "Hf": 0.02, "Nb": 0.19}, "threshold_shift_V": -2.537, "largest_force_left_eV_per_angstrom": 0.04, "dopants": {"Nb": {"effective_coordination_number": 4.49, "oxygen_bond_angstrom": 1.916, "share_of_its_oxygens_on_Si": 0.22, "share_of_its_oxygens_on_Hf": 0.67}}, "Si_O_Si_bridges": 42, "oxygens_on_one_Si": 11, "O_O_bonds": 0}, "structure_from_the_learned_potentials": {"cell_angstrom": [10.5, 10.5, 28.0], "elements": "Si O Si Si Si O O O O Si O O Si O O O O O Si O O Si O O Si Si O Si O Si O O O O Si O O Si O Si O O O Si Si O Si Si Si O Si O O O Si O O O O O O O O Si O O O O O Si O O O Hf Hf Hf Hf Hf Hf O Hf O Hf O O O O O Hf Hf O O O O Hf O O O Hf O O O O O Hf O O O O Hf Hf Hf Hf O O O O O O O O Hf O Hf O O O Hf O O O O Hf O O O O Hf O Hf O O Hf O O O Nb Nb O Nb O O O O Nb O O O", "tags": "11110110001110111110001100100110001001000111100100111100011001000011011112122121111121212221122221111212121121221211221111211221112211222222122211111111111111", "positions_angstrom": [[1.03, 8.189, 11.717], [8.276, 5.899, 9.625], [7.107, 5.773, 13.505], [2.678, 7.892, 9.232], [8.864, 7.868, 6.265], [0.561, 2.276, 12.151], [10.215, 7.342, 12.068], [5.533, 2.681, 6.602], [7.373, 4.471, 5.962], [2.384, 2.802, 8.818], [1.491, 7.2, 16.37], [9.277, 3.571, 10.214], [5.563, 6.547, 10.932], [10.433, 10.126, 8.493], [3.322, 9.381, 9.315], [8.969, 0.738, 9.876], [8.694, 5.488, 13.288], [3.144, 1.569, 9.55], [7.837, 7.413, 9.298], [9.747, 3.645, 5.313], [7.304, 3.575, 8.406], [9.928, 2.061, 5.693], [6.633, 6.075, 11.99], [1.839, 7.469, 10.534], [4.35, 5.27, 8.722], [6.373, 3.944, 7.113], [2.115, 8.355, 12.87], [0.784, 9.171, 7.481], [3.167, 4.187, 8.603], [10.155, 5.923, 12.863], [0.37, 4.827, 11.91], [6.188, 0.344, 5.583], [8.029, 0.079, 7.429], [1.421, 7.861, 8.166], [0.208, 3.437, 11.067], [2.064, 2.247, 7.354], [4.922, 0.519, 7.936], [5.077, 0.703, 12.202], [10.311, 8.581, 6.344], [8.949, 4.845, 6.095], [3.718, 6.763, 8.802], [0.063, 8.968, 14.874], [6.419, 4.523, 14.178], [8.6, 4.428, 9.014], [4.157, 0.306, 9.362], [1.906, 10.106, 6.798], [2.13, 1.106, 6.221], [9.673, 9.804, 10.213], [5.07, 1.144, 6.436], [5.334, 5.141, 7.454], [3.53, 7.536, 13.098], [4.325, 7.299, 11.666], [5.194, 0.364, 10.578], [6.318, 7.549, 9.836], [7.746, 10.481, 5.823], [3.649, 1.097, 5.638], [9.071, 6.394, 5.59], [5.128, 5.187, 10.132], [6.034, 10.068, 12.876], [9.815, 1.931, 7.322], [0.899, 1.515, 5.222], [5.57, 2.159, 12.643], [9.45, 4.824, 7.652], [9.256, 0.728, 8.261], [8.181, 7.773, 7.75], [7.981, 8.925, 5.383], [0.45, 6.273, 14.244], [3.472, 0.538, 12.569], [8.751, 1.072, 5.106], [0.246, 7.447, 15.356], [8.738, 8.546, 10.086], [1.174, 3.223, 9.777], [1.937, 7.396, 19.232], [7.126, 9.189, 22.465], [5.151, 0.518, 17.235], [8.876, 6.605, 21.366], [5.374, 1.353, 21.364], [3.6, 2.889, 18.981], [5.374, 6.603, 21.367], [7.015, 6.725, 17.336], [5.443, 5.401, 17.569], [0.08, 5.52, 18.012], [5.068, 3.047, 14.4], [5.723, 9.372, 16.133], [1.873, 10.484, 22.834], [8.929, 7.178, 19.188], [0.129, 5.196, 20.887], [7.002, 4.132, 17.159], [0.125, 9.192, 22.466], [1.874, 6.603, 21.37], [0.121, 10.446, 20.882], [1.982, 1.416, 19.295], [0.355, 2.436, 17.638], [3.623, 10.441, 20.88], [0.125, 3.94, 22.468], [7.126, 2.466, 21.076], [1.872, 2.79, 22.891], [5.372, 6.84, 19.246], [8.61, 5.403, 17.272], [0.359, 9.581, 17.548], [5.461, 9.34, 18.686], [8.876, 8.041, 22.893], [8.156, 9.414, 17.578], [5.374, 10.482, 22.836], [7.098, 8.189, 18.757], [0.126, 7.722, 21.076], [2.145, 4.179, 18.888], [6.84, 7.152, 14.324], [8.873, 10.482, 22.84], [3.781, 8.107, 18.636], [8.876, 1.354, 21.365], [3.625, 9.189, 22.464], [0.232, 7.605, 18.259], [1.874, 8.043, 22.894], [3.493, 1.826, 17.306], [5.384, 1.55, 19.227], [7.127, 10.439, 20.88], [3.624, 7.716, 21.078], [1.48, 1.342, 15.294], [3.24, 6.15, 13.864], [8.695, 4.142, 18.888], [2.096, 1.668, 13.388], [0.124, 2.474, 21.073], [1.785, 0.616, 17.466], [5.279, 4.01, 18.959], [7.126, 7.716, 21.077], [8.872, 5.232, 22.837], [2.765, 5.626, 15.694], [9.49, 7.242, 16.394], [8.003, 9.606, 14.718], [5.375, 2.79, 22.89], [3.621, 5.189, 20.884], [0.223, 3.872, 19.167], [5.14, 1.395, 15.382], [7.122, 5.19, 20.882], [3.624, 2.467, 21.076], [5.373, 5.231, 22.84], [3.623, 3.938, 22.467], [8.876, 2.79, 22.893], [1.872, 1.355, 21.362], [3.21, 9.744, 17.542], [5.375, 8.041, 22.89], [7.125, 3.938, 22.465], [1.874, 5.233, 22.847], [6.941, 1.51, 17.289], [9.277, 4.147, 15.796], [0.087, 2.864, 15.879], [9.214, 9.871, 16.074], [1.476, 4.094, 15.662], [7.17, 2.649, 18.686], [3.882, 6.748, 17.142], [9.444, 1.169, 15.776], [0.41, 9.65, 11.184], [4.356, 4.453, 16.081], [6.18, 8.959, 14.44], [4.354, 8.446, 14.09], [3.189, 3.171, 13.696], [8.641, 1.679, 19.289]]}, "structure_after_r2SCAN": {"cell_angstrom": [10.5, 10.5, 28.0], "elements": "Si O Si Si Si O O O O Si O O Si O O O O O Si O O Si O O Si Si O Si O Si O O O O Si O O Si O Si O O O Si Si O Si Si Si O Si O O O Si O O O O O O O O Si O O O O O Si O O O Hf Hf Hf Hf Hf Hf O Hf O Hf O O O O O Hf Hf O O O O Hf O O O Hf O O O O O Hf O O O O Hf Hf Hf Hf O O O O O O O O Hf O Hf O O O Hf O O O O Hf O O O O Hf O Hf O O Hf O O O Nb Nb O Nb O O O O Nb O O O", "tags": "11110110001110111110001100100110001001000111100100111100011001000011011112122121111121212221122221111212121121221211221111211221112211222222122211111111111111", "positions_angstrom": [[1.057, 8.181, 11.741], [8.288, 5.904, 9.62], [7.186, 5.687, 13.43], [2.682, 7.896, 9.232], [8.864, 7.868, 6.265], [0.605, 2.242, 12.098], [10.241, 7.317, 12.034], [5.533, 2.681, 6.602], [7.373, 4.471, 5.962], [2.384, 2.802, 8.818], [1.65, 7.121, 16.252], [9.275, 3.562, 10.206], [5.576, 6.559, 10.909], [10.433, 10.126, 8.493], [3.303, 9.393, 9.285], [8.982, 0.74, 9.877], [8.752, 5.384, 13.13], [3.159, 1.575, 9.553], [7.848, 7.419, 9.302], [9.747, 3.645, 5.313], [7.304, 3.575, 8.406], [9.928, 2.061, 5.693], [6.662, 6.129, 11.961], [1.836, 7.49, 10.523], [4.35, 5.27, 8.722], [6.373, 3.944, 7.113], [2.166, 8.304, 12.872], [0.784, 9.171, 7.481], [3.167, 4.187, 8.603], [10.214, 5.874, 12.792], [0.454, 4.813, 11.816], [6.188, 0.344, 5.583], [8.029, 0.079, 7.429], [1.421, 7.861, 8.166], [0.222, 3.405, 11.04], [2.064, 2.247, 7.354], [4.922, 0.519, 7.936], [5.163, 0.553, 12.172], [10.311, 8.581, 6.344], [8.949, 4.845, 6.095], [3.718, 6.763, 8.802], [0.179, 8.885, 14.758], [6.522, 4.387, 14.012], [8.601, 4.427, 9.02], [4.163, 0.299, 9.363], [1.906, 10.106, 6.798], [2.13, 1.106, 6.221], [9.675, 9.812, 10.253], [5.07, 1.144, 6.436], [5.334, 5.141, 7.454], [3.58, 7.471, 13.083], [4.319, 7.298, 11.606], [5.241, 0.289, 10.529], [6.32, 7.555, 9.796], [7.746, 10.481, 5.823], [3.649, 1.097, 5.638], [9.071, 6.394, 5.59], [5.154, 5.19, 10.113], [6.102, 9.882, 12.794], [9.815, 1.931, 7.322], [0.899, 1.515, 5.222], [5.678, 2.004, 12.59], [9.45, 4.824, 7.652], [9.256, 0.728, 8.261], [8.181, 7.773, 7.75], [7.981, 8.925, 5.383], [0.499, 6.19, 14.168], [3.552, 0.392, 12.515], [8.751, 1.072, 5.106], [0.385, 7.381, 15.275], [8.751, 8.554, 10.084], [1.13, 3.183, 9.71], [2.115, 7.32, 19.141], [7.31, 9.117, 22.375], [5.32, 0.426, 17.191], [9.06, 6.533, 21.276], [5.558, 1.281, 21.274], [3.768, 2.8, 18.896], [5.558, 6.53, 21.277], [7.19, 6.646, 17.269], [5.62, 5.322, 17.481], [0.257, 5.464, 17.93], [5.188, 2.918, 14.345], [5.858, 9.243, 16.094], [2.057, 10.412, 22.744], [9.105, 7.121, 19.103], [0.313, 5.124, 20.797], [7.18, 4.058, 17.068], [0.309, 9.119, 22.376], [2.058, 6.531, 21.28], [0.305, 10.373, 20.792], [2.147, 1.341, 19.199], [0.524, 2.375, 17.543], [3.807, 10.368, 20.79], [0.309, 3.867, 22.378], [7.31, 2.394, 20.986], [2.056, 2.718, 22.801], [5.555, 6.764, 19.157], [8.788, 5.341, 17.186], [0.515, 9.506, 17.418], [5.636, 9.261, 18.613], [9.06, 7.968, 22.803], [8.298, 9.35, 17.494], [5.558, 10.409, 22.746], [7.267, 8.103, 18.7], [0.31, 7.65, 20.986], [2.322, 4.102, 18.786], [6.971, 7.009, 14.346], [9.057, 10.41, 22.75], [3.957, 8.016, 18.57], [9.06, 1.282, 21.275], [3.809, 9.117, 22.374], [0.407, 7.534, 18.192], [2.058, 7.971, 22.804], [3.66, 1.739, 17.209], [5.545, 1.474, 19.137], [7.311, 10.367, 20.79], [3.808, 7.643, 20.988], [1.609, 1.266, 15.176], [3.282, 6.047, 13.768], [8.878, 4.085, 18.792], [2.196, 1.575, 13.294], [0.308, 2.401, 20.983], [1.954, 0.537, 17.381], [5.437, 3.936, 18.858], [7.31, 7.644, 20.987], [9.056, 5.159, 22.747], [2.916, 5.528, 15.636], [9.643, 7.2, 16.33], [8.115, 9.514, 14.639], [5.559, 2.717, 22.8], [3.805, 5.116, 20.794], [0.404, 3.795, 19.083], [5.315, 1.253, 15.297], [7.306, 5.118, 20.792], [3.808, 2.394, 20.986], [5.557, 5.159, 22.75], [3.807, 3.866, 22.377], [9.06, 2.718, 22.803], [2.056, 1.283, 21.272], [3.365, 9.657, 17.493], [5.559, 7.968, 22.8], [7.309, 3.865, 22.375], [2.058, 5.16, 22.757], [7.103, 1.434, 17.21], [9.438, 4.081, 15.695], [0.221, 2.774, 15.786], [9.351, 9.784, 16.003], [1.633, 3.998, 15.576], [7.359, 2.582, 18.596], [4.032, 6.64, 17.078], [9.589, 1.088, 15.716], [0.42, 9.65, 11.213], [4.532, 4.366, 15.96], [6.31, 8.83, 14.413], [4.454, 8.31, 14.09], [3.324, 3.037, 13.588], [8.832, 1.624, 19.185]]}, "run_times": ["melt and quench of 2 cells with the learned potential PET-MAD, 64 runs (158 atoms): 1,985 to 5,702 s each on 4 vCPUs (AMD EPYC, Intel Xeon).", "r²SCAN relaxation, 128 runs (158 atoms): 85 to 743 s each on 16 vCPUs (AMD EPYC, Intel Xeon).", "HSE06 single point, 4 runs (158 atoms): 402 to 542 s each on 16 vCPUs (AMD EPYC)."]}